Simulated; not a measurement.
{"formula": "Al2GeO4(OH)2", "space_group": "C2/c", "property": "electric field gradients and quadrupole couplings", "method": {"name": "r²SCAN", "program": "dft", "known_error": "In our tests on 74 crystals, 83 quadrupole couplings of various elements lay typically 10% from the measured ones, and within 25% four times in five, though small ones can be far off."}, "notes": ["The gradients are for atoms at rest. Vzz is the tensor's principal value of largest size. A coupling is the size of eQVzz/h, for the isotope's tabulated quadrupole moment Q (Stone, IAEA, INDC(NDS)-0833, 2021). A site's number counts its element's sites in the structure's order.", "Our tests had no ²H. Where water or a CH₃, NH₃ or NH₄ group turns, a measured coupling is an average, and can be far smaller.", "The remaining notes are on the crystal's structure and ground state.", "The gap in r²SCAN is typically 20 to 30% too narrow, by our tests."], "values": {"sites": {"Al": {"Vzz_1e21_V_per_m2": 0.87, "asymmetry": 0.71, "Vzz_axis": "towards a neighbouring O", "isotope": "27Al", "quadrupole_coupling_size_MHz": 3.08, "highest_NQR_line_MHz": 0.855}, "Ge": {"Vzz_1e21_V_per_m2": 5.15, "asymmetry": 0.24, "isotope": "73Ge", "quadrupole_coupling_size_MHz": 24.4, "highest_NQR_line_MHz": 4.05}, "O1": {"Vzz_1e21_V_per_m2": 9.35, "asymmetry": 0.56, "isotope": "17O", "quadrupole_coupling_size_MHz": 5.79, "highest_NQR_line_MHz": 1.65}, "O2": {"Vzz_1e21_V_per_m2": 11.7, "asymmetry": 0.59, "isotope": "17O", "quadrupole_coupling_size_MHz": 7.25, "highest_NQR_line_MHz": 2.05}, "O3": {"Vzz_1e21_V_per_m2": 10.6, "asymmetry": 0.64, "isotope": "17O", "quadrupole_coupling_size_MHz": 6.55, "highest_NQR_line_MHz": 1.84}, "H": {"Vzz_1e21_V_per_m2": 4.06, "asymmetry": 0.07, "isotope": "2H", "quadrupole_coupling_size_MHz": 0.281, "highest_NQR_line_MHz": 0.216}}}, "structure": {"cell": {"a": 5.324, "b": 8.405, "c": 8.954, "beta": 102.29}, "sites": [["Al", "8f", 0.0774, 0.134, 0.4139], ["Ge", "4e", 0, 0.778, 0.25], ["O", "8f", 0.0701, 0.0921, 0.91], ["O", "8f", 0.0955, 0.3492, 0.4594], ["O", "8f", 0.2284, 0.1552, 0.2376], ["H", "8f", 0.0664, 0.4039, 0.0505]], "relaxed_in": "r²SCAN", "starting_structure": "a calculated one from the Materials Project"}, "ground_state": {"method": "r²SCAN", "program": "dft", "energy_above_hull_meV_per_atom": 7, "magnetic_order": "none"}, "notes_on_the_results": {"notes": ["By Löwdin's projections, Al's p orbital along the axis of Vzz holds 0.41 electrons, and the two across it 0.41 each on average. These counts move charge from anions to cations, so they compare only between sites with like neighbours, and to about 0.03 electron. In our tests an imbalance of under 0.2 electron followed the gradient poorly."]}, "run_times": {"this_property": ["r²SCAN single point with electric field gradients (22 atoms, 196 k-points): 7 s on 16 vCPUs (AMD EPYC).", "r²SCAN single point (22 atoms, 196 k-points): 10 s on 16 vCPUs (AMD EPYC).", "Together these used 4.5 vCPU-minutes."]}}